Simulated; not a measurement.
{"formula": "ZnAl2O4", "space_group": "Fd-3m", "property": "relaxed structure and ground state", "method": {"name": "revPBE+D3", "program": "dft", "in_general": "The crystal is relaxed with density functional theory in a plane-wave PAW code, using revPBE+D3, with spin. That is revPBE, a GGA functional, with the D3(BJ) correction for dispersion forces. DFT starts from a learned potential's guess (PET-MAD or PET-OMat) where that lies near the starting structure, and from the starting structure too where the guess goes far. A few collinear magnetic orders are tried wherever a moment survives, and the relaxation keeps the starting symmetry unless such an order lowers it. All this is at 0 K, for perfectly ordered crystals, without zero-point energy, spin–orbit coupling or a Hubbard U."}, "structure": {"origin_choice": 2, "cell": {"a": 8.115}, "sites": [["Zn", "8a", 0.125, 0.125, 0.125], ["Al", "16d", 0.5, 0.5, 0.5], ["O", "32e", 0.264, 0.264, 0.264]], "relaxed_in": "revPBE+D3", "starting_structure": "a measured one from the Crystallography Open Database", "before_relaxation": {"space_group": "Fd-3m", "origin_choice": 2, "cell": {"a": 8.085}, "sites": [["Zn", "8a", 0.125, 0.125, 0.125], ["Al", "16d", 0.5, 0.5, 0.5], ["O", "32e", 0.2644, 0.2644, 0.2644]]}}, "values": {"volume_Å3_per_atom": 9.54, "density_g_per_cm3": 4.56, "formation_energy_eV_per_atom": -2.573, "band_gap_eV": 4.09, "least_direct_gap_eV": 4.09, "magnetic_order": "none"}, "measured": ["Measured at an unlisted temperature: a = 8.085 Å (Popovic et al., American Mineralogist, 2009; COD 9013642). The relaxed volume is 1.1% larger. In the measured cell, the relaxed fractional coordinates put every atom within 0.01 Å of its measured place."], "notes_on_the_results": {"notes": ["Relaxed ZnAl₂O₄: space group Fd-3m, 14 atoms in the primitive cell, 9.54 Å³ per atom, 4.56 g/cm³", "Neighbours: Zn has 4 O at 1.95 Å [ZnO₄ tetrahedron]. Al has 6 O at 1.92 Å [AlO₆ octahedron, angles 83 to 97°]. O has 3 Al at 1.92 Å and 1 Zn at 1.95 Å. The shortest Al–Al distance is 2.87 Å, Zn–Al 3.36 Å and Zn–Zn 3.51 Å.", "Formation energy: −2.573 eV per atom, from hcp Zn (space group P6_3/mmc), fcc Al (space group Fm-3m) and O₂ molecules.", "Magnetism: no moments survive from a start with parallel spins.", "Band gap (revPBE+D3): 4.09 eV, direct, at Γ."]}, "run_times": {"this_calculation": ["revPBE+D3 single point, 2 runs (14 atoms): 2 s (7×7×7 k-mesh) and 3 s (4×4×4 k-mesh, spin-polarised) on 4 vCPUs (Intel Xeon).", "revPBE+D3 relaxation (14 atoms, 4×4×4 k-mesh, 5 steps): 5 s on 4 vCPUs (Intel Xeon).", "revPBE+D3 single point with band energies, 3 runs (14 atoms, 4×4×4 k-mesh): from 2 s (bands at 9 k-points) to 3 s (bands at 32 k-points) on 4 vCPUs, summing to 7 s.", "s-dftd3, D3 dispersion energies at several volumes (14 atoms): 1 s on 4 vCPUs (AMD EPYC).", "Together these used 72 vCPU-seconds."]}}